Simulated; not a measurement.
{"formula": "Ca2Tl2N", "space_group": "P-3m1", "property": "plasma frequency and Fermi velocity", "method": {"name": "r²SCAN", "program": "The DFT code and BoltzTraP2 26.3.1", "known_error": "In our tests on 28 metals, its plasma frequencies missed the measured ones by 13% in the median and were mostly too high, most of all in the magnets Fe and FeSn, at 1.7 and 2.6 times the measured."}, "notes": ["BoltzTraP2 interpolated the bands from 9798 irreducible k-points. The sums over the Fermi surface are at 300 K, without spin–orbit coupling. The plasma frequency is Drude's, unscreened. All electrons are taken to have one mean free path λ, which isn't calculated. Correlations that make electrons heavier are left out."], "values": {"plasma_frequency_eV": 3.4, "rms_fermi_velocity_1e5_m_per_s": 5.46, "resistivity_times_mean_free_path_1e-16_ohm_m2": 27.9, "lowest_plasma_frequency_eV": 0.33, "highest_plasma_frequency_eV": 4.16, "resistivity_times_mean_free_path_along_best_axis_1e-16_ohm_m2": 18.7, "resistivity_times_mean_free_path_along_worst_axis_1e-16_ohm_m2": null}, "structure": {"cell": {"a": 3.561, "c": 10.757}, "sites": [["Ca", "2d", "1/3", "2/3", 0.1158], ["Tl", "2d", "1/3", "2/3", 0.6219], ["N", "1a", 0, 0, 0]], "relaxed_in": "r²SCAN", "starting_structure": "a calculated one from the Alexandria database"}, "ground_state": {"method": "r²SCAN", "program": "dft", "energy_above_hull_meV_per_atom": 0, "magnetic_order": "none"}, "notes_on_the_results": {"notes": ["The plasma frequency is 4.16 eV in the ab plane and 0.33 along c, with a root mean square of 3.40. On their own k-mesh, these sums have 0.35 states per eV and atom at the Fermi level.", "The resistivity times λ is 18.7 × 10⁻¹⁶ Ω m² in the ab plane and 1700 along c, with a harmonic mean of 27.9. A product of over 999 isn't given as a value, since it is only rough, and the k-mesh's noise can make it far too low.", "The remaining notes are on the crystal's structure and ground state.", "Spin–orbit coupling takes the ground state's density of states at the Fermi level from 0.30 to 0.18 per eV per atom."]}, "run_times": {"this_property": ["r²SCAN single point with band energies, 7 runs (5 atoms, 484 k-points): from 12 s (bands at 91 k-points) to 26 s (bands at 320 k-points) on 4 vCPUs (Intel Xeon), summing to 2.0 min.", "r²SCAN single point with band energies, 7 runs (5 atoms, 484 k-points): from 9 s (bands at 556 k-points) to 40 s (bands at 3,266 k-points) on 16 vCPUs (Intel Xeon), summing to 2.8 min.", "BoltzTraP2, band interpolation and Boltzmann transport, 4 runs (5 atoms, 3 bands): from 7 s (182 irreducible k-points) to 14 s (1,293 irreducible k-points) on 4 vCPUs (AMD EPYC), summing to 41 s.", "BoltzTraP2, band interpolation and Boltzmann transport, 2 runs (5 atoms, 3 bands): 75 s (4,320 irreducible k-points) and 7.4 min (9,798 irreducible k-points) on 32 vCPUs (AMD EPYC).", "Together these used 5.5 vCPU-hours."]}}